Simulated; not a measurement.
{"title": "On amorphous HfOF₂, one Hf atom takes 3 hfac in exchange for the surface's halide", "sort": "ligand exchange", "process": "A model of a step in thermal atomic layer etching. Materials and reagents are varied systematically, so this pair needn't be a known or workable etch.", "surface": "amorphous HfOF₂. The reacting atom is one of the top Hf atoms, chosen for its bonds to F. As prepared it has 6 F as neighbours, of which 1 F is terminal. But the starting surface here is a rebuilt form that a search found, 0.24 eV below the prepared one in r²SCAN+rVV10, in which the Hf atom has moved 2.1 Å and has 6 F and 1 O as neighbours.", "notation": "Each energy is that of its equation's right side less the left, so it's negative where energy is released. What isn't in square brackets is a gas. hfac is hexafluoroacetylacetonate.", "series": [{"series": "On fluorides and fluorinated surfaces, a metal atom takes 3 hfac in exchange for the surface's halide", "what_changes": "the surface", "here": "amorphous HfOF₂"}, {"series": "On amorphous HfOF₂, one Hf atom takes 3 of an anionic ligand in exchange for the surface's halide", "what_changes": "the ligand", "here": "hfac"}, {"series": "On amorphous HfOF₂, one Hf atom takes one hfac after another", "what_changes": "their number", "here": 3}], "method": {"slab": "The slab is the lowest of 16 melts that were quenched within about 25 ps by the learned potential PET-MAD with D3(BJ). Both its sides were relaxed in r²SCAN+rVV10 before its lowest atoms were held. For this record DFT relaxed all but the 36 held atoms of the slab's 104 (Hf₂₆O₂₆F₅₂), in a periodic cell of 11.80 by 11.80 Å at 90° (1.39 nm²) that is 32.5 Å high.", "dft": "Plane-wave PAW DFT in our DFT code, with a cutoff of 570 eV (around which the plane waves fade out), the Γ point alone, Gaussian smearing of 0.02 eV and a dipole correction. Each gas is one molecule in a box, at the same cutoff. Structures were converged on r²SCAN+rVV10's own forces, to 0.03 eV/Å unless a doubt says otherwise, by our optimiser, in which a learned potential only chooses the next point. Each energy is then a single point with a search for lower electronic states, magnetic ones included. The values in HSE06-D3(BJ), rev-vdW-DF2, RPBE and ωB97M-V are such single points on r²SCAN+rVV10's structures, and not those methods' own minima or saddles. RPBE has no dispersion term, so can put a state that dispersion binds, as it does a large adsorbed molecule, far too high.", "search": "Each changed surface was searched with the potential PET-MAD-S 1.6, learned from r²SCAN without spin, with D3(BJ) added, in 432 to 624 relaxations from random starts, short hot dynamics, ligands placed anew and hops of anions. Only forms in which every ligand is whole and bonded to the reacting atom, and no other metal atom has moved by over 1.6 Å, were counted. Those counts include a deeper search, from new starts and with more moves of anions, for the surface with 2 hfac on its Hf atom and 2 F fewer, the surface with 3 hfac on its Hf atom and 3 F fewer and the surface without its Hf atom and 4 F. The vacancy was also searched without the limit on moves, which gained 0.1 eV at most. More starts were then made from these states' forms and their relatives' (with other ligands, or more or fewer, on this slab or a like one), and most were first relaxed and ranked with a second learned potential. Such a start led DFT to the given form of [the starting surface] and [the surface with 2 hfac on its Hf atom and 2 F fewer]. This record's counts and times leave out that ranking, and the starts that weren't kept. Molecules' shapes and spins were searched with the learned potential OrbMol-v2. DFT relaxed the lowest one or few of each, and its own lowest is given. A lower form may exist."}, "known_errors": ["This sort missed our check against the temperatures at which chlorosilanes and TiCl₄ begin to etch fluoride powders, which tests only an order. Over 17 cases, the energy of an atom's whole removal from one flat face in r²SCAN+rVV10 put 28 of 38 like pairs (74%) in the measured order, where the mark was 75% and chance gives 50%. Those cases rest on seven slabs, and no other ligand or sort of surface was tested.", "A search with twice the effort and another seed led DFT to a form of one of the changed surfaces over 0.1 eV lower in 11 of 46 repeated cases (by up to 1.33 eV). Those repeats were made without any deeper search. On halides, slabs with 1.5 to 2.1 times the atoms changed 12 cases' energies by 0.076 eV on average (2.1% of their mean size), and by at most 0.22. VASP, on the same structures and where it found the same total moments, changed 26 cases' energies by 0.035 eV on average (1.3% of their mean size), and by at most 0.18. A finer k-mesh changed 24 cases' energies by 0.007 eV on average (0.2% of their mean size), and by at most 0.08.", "With two or more ligands on the atom, one search alone can miss a far lower form. ", "Molecules and crystals passed our check of the changes between like cases, against measured or tabulated enthalpies, which include the vibrations that these energies lack. r²SCAN+rVV10's mean errors, with their shares of the enthalpies' mean size, were 0.17 eV (5%) for 19 sublimations of halides, 0.10 eV (9%) for 13 gaseous dimers and adducts, 0.31 eV (33%) for 9 gas reactions that each exchange two to four F for Cl (half of it from InF₃ alone) and 0.33 eV (35%) for 4 reactions that form gaseous acetylacetonates. In the first two groups its values mostly lie above the enthalpies. On r²SCAN+rVV10's structures the four shares were 4, 8, 50 and 52% in HSE06-D3(BJ); 11, 10, 39 and 46% in rev-vdW-DF2; 43, 42, 41 and 53% in RPBE; 4, 5, 35 and 24% in ωB97M-V.", "Energies are electronic ones, extrapolated to no smearing, with no zero-point, thermal or entropy terms and no spin–orbit coupling. They hold for this slab and coverage, and the slab's size wasn't varied for this case.", "These are differences between minima. No barrier was calculated, nor any decomposition of the ligands, and each gas is the one written molecule, though some would condense or form larger ones."], "doubts": ["An amorphous surface has many unlike sites, and this is one site of one small model.", "Some of these results are doubtful; see the notes after them."], "values": [{"quantity": "energy to take up the last ligand from its acid", "definition": "[the surface with 2 hfac on its Hf atom and 2 F fewer] + Hhfac → [the surface with 3 hfac on its Hf atom and 3 F fewer] + HF", "eV": {"r²SCAN+rVV10": 0.42, "HSE06-D3(BJ)": 0.84, "rev-vdW-DF2": 0.86, "RPBE": 2.93, "ωB97M-V": 0.4}, "agreement": "The 4 methods with dispersion agree on the sign, and span 0.46 eV, or 110% of r²SCAN+rVV10's value. RPBE, without dispersion, has the same sign as r²SCAN+rVV10."}, {"quantity": "energy for the atom to leave with its ligands", "definition": "[the surface with 3 hfac on its Hf atom and 3 F fewer] → [the surface without its Hf atom and 4 F] + HfF(hfac)₃", "eV": {"r²SCAN+rVV10": 3.04, "HSE06-D3(BJ)": 2.17, "rev-vdW-DF2": 1.71, "RPBE": -2.7, "ωB97M-V": 3.12}, "agreement": "The 4 methods with dispersion agree on the sign, and span 1.41 eV, or 46% of r²SCAN+rVV10's value. RPBE, without dispersion, has the opposite sign to r²SCAN+rVV10."}, {"quantity": "energy for the atom to leave as its plain halide", "definition": "[the starting surface] → [the surface without its Hf atom and 4 F] + HfF₄", "eV": {"r²SCAN+rVV10": 3.19, "HSE06-D3(BJ)": 2.64, "rev-vdW-DF2": 2.25, "ωB97M-V": 3.29}}, {"quantity": "energy of the whole removal from this site", "definition": "[the starting surface] + 3 Hhfac → [the surface without its Hf atom and 4 F] + HfF(hfac)₃ + 3 HF", "eV": {"r²SCAN+rVV10": 2.58, "HSE06-D3(BJ)": 2.19, "rev-vdW-DF2": 1.99, "ωB97M-V": 2.52}}], "notes": ["With 2 hfac, 1 of the surface's own F has gone to a new site, and that state's energy includes this, on which the methods can differ much.", "In the search for the surface with 3 hfac on its Hf atom and 3 F fewer, the learned potential met a form 0.86 eV below its own lowest, in which a ligand was no longer bonded to the reacting atom, and which DFT didn't calculate. That form was passed over, so the state may be metastable.", "With 3 hfac, the Hf atom has moved 2.4 Å from its place in the rebuilt surface."], "states": {"about": "All of these are r²SCAN+rVV10's, unless a key names another method. An atom's number is its place in the cell, and a bonded neighbour is any atom within about 1.3 times the sum of the covalent radii. A slab's gap and edges are those of the whole thin slab at its k-points, surface states and underside included, so they aren't the material's own. Where a molecule has no bound empty level, its LUMO is a state of its box. The dipole is the whole cell's, and is positive where its positive end is on top. Numbers differ from state to state. Positions are those of the reacting atom, its ligands and their bonded neighbours, or of the atoms around a vacancy, with the vacuum along +z.", "each": [{"state": "the starting surface", "formula": "Hf₂₆O₂₆F₅₂", "other_starts_relaxed_by_dft_lie_higher_by_eV": [0.24], "bonded_neighbours_Å": {"Hf59": "F48 1.88, F13 2.02, F25 2.12, F28 2.12, F46 2.13, F42 2.18, O89 2.20"}, "bonds_that_tie_it_to_the_surface_Å": {"Hf59": [2.02, 2.12, 2.12, 2.13, 2.18, 2.2]}, "bader_charges_e": {"Hf59": 2.86}, "gap_eV": {"r²SCAN+rVV10": 4.99, "HSE06-D3(BJ)": 6.2}, "band_edges_from_the_vacuum_eV": {"r²SCAN+rVV10": {"highest_filled": -8.75, "lowest_empty": -3.75}, "HSE06-D3(BJ)": {"highest_filled": -9.54, "lowest_empty": -3.34}}, "dipole_e_Å": -0.16, "positions_Å": "F13 4.50 -0.51 15.27; F25 7.27 -3.07 15.65; F28 6.74 0.88 15.06; F42 4.94 -2.58 16.37; F46 8.11 -1.32 14.35; F48 6.92 -0.79 17.37; Hf59 6.40 -1.14 15.60; O89 5.67 -2.30 13.86"}, {"state": "the surface with 2 hfac on its Hf atom and 2 F fewer", "formula": "Hf₂₆C₁₀H₂O₃₀F₆₂", "other_starts_relaxed_by_dft_lie_higher_by_eV": [0.51, 0.51, 0.54, 0.6], "bonded_neighbours_Å": {"Hf57": "F13 2.03, F27 2.07, F45 2.13, O115 2.09, O129 2.11, O87 2.16, O117 2.16"}, "bonds_that_tie_it_to_the_surface_Å": {"Hf57": [2.03, 2.07, 2.13, 2.16]}, "ligands'_bonds_to_metal_atoms_Å": ["hfac: O103–Hf51 2.13, O115–Hf57 2.09", "hfac: O117–Hf57 2.16, O129–Hf57 2.11"], "rise_from_its_starting_place_Å": 0.2, "bader_charges_e": {"Hf57": 2.85, "O103": -1.26, "O115": -1.26, "O117": -1.21, "O129": -1.22, "sum over the ligands": -1.38}, "gap_eV": {"r²SCAN+rVV10": 3.26, "HSE06-D3(BJ)": 4.1}, "dipole_e_Å": 0.51}, {"state": "the surface with 3 hfac on its Hf atom and 3 F fewer", "formula": "Hf₂₆C₁₅H₃O₃₂F₆₇", "other_starts_relaxed_by_dft_lie_higher_by_eV": [0.07, 0.1, 0.16, 0.2, 0.29], "bonded_neighbours_Å": {"Hf56": "F44 2.06, F13 2.06, F38 2.13, F26 2.17, O128 2.13, O142 2.13, O116 2.20, O114 2.37"}, "bonds_that_tie_it_to_the_surface_Å": {"Hf56": [2.06, 2.06, 2.13, 2.17]}, "ligands'_bonds_to_metal_atoms_Å": ["hfac: O102–Hf50 2.12, O114–Hf53 2.58, O114–Hf56 2.37", "hfac: O116–Hf56 2.20, O128–Hf56 2.13", "hfac: O130–Hf59 2.24, O130–Hf72 2.64, O142–Hf56 2.13"], "rise_from_its_starting_place_Å": 0.34, "bader_charges_e": {"Hf56": 2.9, "O102": -1.26, "O114": -1.27, "O116": -1.21, "O128": -1.22, "O130": -1.25, "O142": -1.22, "sum over the ligands": -2.15}, "gap_eV": {"r²SCAN+rVV10": 2.99, "HSE06-D3(BJ)": 3.93}, "band_edges_from_the_vacuum_eV": {"r²SCAN+rVV10": {"highest_filled": -7.56, "lowest_empty": -4.58}, "HSE06-D3(BJ)": {"highest_filled": -8.17, "lowest_empty": -4.24}}, "dipole_e_Å": 0.76, "positions_Å": "F13 9.96 0.88 15.00; F26 7.21 1.01 15.06; F38 10.34 -1.55 15.44; F44 8.30 -1.27 14.12; Hf50 3.79 -2.69 14.66; Hf53 7.52 -3.13 13.59; Hf56 8.63 -0.38 15.94; Hf59 11.85 0.76 13.96; Hf72 12.35 -2.29 15.44; O102 4.77 -2.96 16.53; C103 5.25 -3.61 17.47; C104 4.26 -4.14 18.53; F105 4.48 -3.52 19.71; F106 3.00 -3.91 18.18; F107 4.43 -5.45 18.74; C108 6.59 -3.93 17.70; C109 7.71 -3.45 17.03; C110 9.02 -4.10 17.54; F111 8.92 -5.43 17.51; F112 10.08 -3.75 16.81; F113 9.25 -3.74 18.81; O114 7.78 -2.58 16.09; H115 6.79 -4.63 18.50; O116 8.89 1.46 17.13; C117 8.11 2.11 17.87; C118 8.77 3.26 18.64; F119 9.27 2.74 19.79; F120 9.77 3.80 17.97; F121 7.89 4.20 18.97; C122 6.78 1.80 18.14; C123 6.29 0.56 17.78; C124 4.83 0.22 18.09; F125 4.23 1.15 18.84; F126 4.16 0.12 16.94; F127 4.74 -0.95 18.74; O128 6.91 -0.38 17.19; H129 6.17 2.48 18.71; O130 12.14 0.26 16.12; C131 12.08 0.84 17.25; C132 12.68 2.25 17.25; F133 11.91 2.93 16.32; F134 13.94 2.29 16.85; F135 12.57 2.89 18.40; C136 11.52 0.40 18.44; C137 10.47 -0.51 18.60; C138 10.18 -0.99 20.04; F139 10.90 -2.08 20.31; F140 10.50 -0.05 20.94; F141 8.89 -1.28 20.19; O142 9.66 -0.92 17.73; H143 11.84 0.91 19.34"}, {"state": "Hhfac", "formula": "C₅H₂O₂F₆", "bonded_neighbours_Å": {"H1": "O14 1.01"}, "bader_charges_e": {"H1": 0.65, "O14": -1.16}}, {"state": "HF", "formula": "HF", "bonded_neighbours_Å": {"H1": "F2 0.92"}, "bader_charges_e": {"H1": 0.72, "F2": -0.72}}, {"state": "the surface without its Hf atom and 4 F", "formula": "Hf₂₅O₂₆F₄₈", "other_starts_relaxed_by_dft_lie_higher_by_eV": [0.02, 0.18, 0.25, 0.31], "bonded_neighbours_Å": {"O84": "Hf52 2.00, Hf49 2.10, Hf50 2.25", "F23": "Hf49 1.91", "Hf52": "F45 1.90, F11 2.25, O84 2.00, O91 2.01, O81 2.18, O86 2.30", "F26": "Hf61 1.88", "Hf49": "F23 1.91, F5 2.12, O99 2.01, O85 2.07, O84 2.10, O98 2.19", "Hf61": "F26 1.88, F47 2.04, F34 2.06, F6 2.07, F33 2.09, F9 2.13, F17 2.20", "F44": "Hf70 1.89", "Hf54": "O81 2.01, O96 2.01, O99 2.02, O94 2.08, F24 2.04, F36 2.16"}, "gap_eV": {"r²SCAN+rVV10": 5.14, "HSE06-D3(BJ)": 6.32}, "dipole_e_Å": -0.27, "positions_Å": "F23 4.69 -2.60 16.43; F26 7.35 1.70 15.04; F44 -0.54 -2.48 16.90; Hf49 3.75 -2.59 14.77; Hf52 7.45 -3.10 13.52; Hf54 4.78 -5.40 12.50; Hf61 6.44 1.83 13.40; O84 5.61 -2.37 13.82"}, {"state": "HfF(hfac)₃", "formula": "HfC₁₅H₃O₆F₁₉", "other_starts_relaxed_by_dft_lie_higher_by_eV": [0.08], "bonded_neighbours_Å": {"Hf1": "F2 1.90, O3 2.13, O29 2.13, O31 2.13, O43 2.17, O17 2.18, O15 2.18"}, "bader_charges_e": {"Hf1": 2.8, "F2": -0.69, "O3": -1.21, "O15": -1.22, "O17": -1.22, "O29": -1.21, "O31": -1.21, "O43": -1.22}, "homo_lumo_gap_eV": {"r²SCAN+rVV10": 3.24, "HSE06-D3(BJ)": 4.09}, "positions_Å": "Hf1 9.85 10.78 11.49; F2 8.21 10.35 12.36; O3 10.42 8.97 12.46; C4 11.38 8.16 12.30; C5 11.59 7.21 13.49; F6 10.48 6.50 13.71; F7 11.87 7.93 14.58; F8 12.60 6.36 13.28; C9 12.20 8.06 11.18; C10 11.95 8.88 10.08; C11 12.79 8.73 8.81; F12 12.00 8.43 7.77; F13 13.72 7.78 8.92; F14 13.40 9.89 8.54; O15 11.07 9.77 10.00; H16 12.98 7.32 11.14; O17 10.47 12.43 10.23; C18 10.36 12.64 8.99; C19 11.25 13.78 8.49; F20 10.93 14.92 9.12; F21 11.13 13.99 7.17; F22 12.53 13.51 8.76; C23 9.53 11.96 8.11; C24 8.68 10.98 8.59; C25 7.71 10.27 7.63; F26 7.83 10.71 6.38; F27 6.45 10.45 8.03; F28 7.97 8.95 7.64; O29 8.59 10.58 9.79; H30 9.52 12.22 7.06; O31 9.61 12.52 12.70; C32 10.40 13.42 13.09; C33 9.69 14.68 13.62; F34 10.56 15.62 14.01; F35 8.92 14.36 14.66; F36 8.92 15.20 12.65; C37 11.79 13.36 13.08; C38 12.42 12.19 12.67; C39 13.95 12.07 12.74; F40 14.29 11.07 13.55; F41 14.53 13.19 13.18; F42 14.43 11.80 11.52; O43 11.86 11.15 12.23; H44 12.37 14.19 13.45"}, {"state": "HfF₄", "formula": "HfF₄", "bonded_neighbours_Å": {"Hf1": "F5 1.89, F2 1.89, F4 1.89, F3 1.89"}, "bader_charges_e": {"Hf1": 2.78, "F5": -0.69}}]}, "notes_on_the_results": {"doubts": ["In the surface with 3 hfac on its Hf atom and 3 F fewer the ligands come within 2.7 Å of their periodic images, so its energy is that of a crowded layer."]}, "run_times": ["r²SCAN+rVV10 relaxation in our DFT code, with the learned potential PET-MAD choosing the steps, 25 runs (99 to 143 atoms): 48 to 546 s each on 16 vCPUs (AMD EPYC, AMD EPYC 9755, Intel Xeon, Intel Xeon 6975P-C).", "r²SCAN+rVV10 single point in our DFT code, with a search for lower electronic states, 25 runs (99 to 143 atoms): 113 to 869 s each on 16 vCPUs (AMD EPYC, AMD EPYC 9755, Intel Xeon).", "search for low forms with the learned potential PET-MAD and D3(BJ), 9 runs (99 to 143 atoms): 1,217 to 4,129 s each on 16 vCPUs (AMD EPYC, Intel Xeon).", "search for low forms with the learned potential PET-MAD and D3(BJ) (104 atoms): 1,740 s on 32 vCPUs (AMD EPYC).", "rev-vdW-DF2 single point in our DFT code, with a search for lower electronic states, 5 runs (99 to 143 atoms): 53 to 621 s each on 16 vCPUs (AMD EPYC, AMD EPYC 9755, Intel Xeon).", "RPBE single point in our DFT code, with a search for lower electronic states, 5 runs (99 to 143 atoms): 50 to 173 s each on 16 vCPUs (AMD EPYC, AMD EPYC 9755, Intel Xeon).", "HSE06-D3(BJ) single point in our DFT code, with a search for lower electronic states, 3 runs (104 to 143 atoms): 24 to 28 s each on one H100.", "ωB97M-V single point in our DFT code, with a search for lower electronic states, 3 runs (104 to 143 atoms): 55 to 75 s each on one H100.", "search for a molecule's low forms with the learned potential OrbMol-v2, 4 runs (2 to 44 atoms): 16 to 222 s each on 8 vCPUs (AMD EPYC, Intel Xeon).", "r²SCAN+rVV10 relaxation of a molecule in our DFT code, with the learned potential OrbMol-v2 choosing the steps, 5 runs (2 to 44 atoms): 12 to 130 s each on 16 vCPUs (AMD EPYC).", "r²SCAN+rVV10 single point of a molecule in our DFT code, with a search for lower electronic states, 3 runs (15 to 44 atoms): 29 to 102 s each on 16 vCPUs (AMD EPYC).", "rev-vdW-DF2 single point of a molecule in our DFT code, with a search for lower electronic states, 2 runs (15 to 44 atoms): 20 to 55 s each on 16 vCPUs (AMD EPYC).", "RPBE single point of a molecule in our DFT code, with a search for lower electronic states, 2 runs (15 to 44 atoms): 13 to 36 s each on 16 vCPUs (AMD EPYC).", "HSE06-D3(BJ) single point of a molecule in our DFT code, with a search for lower electronic states, 3 runs (5 to 44 atoms): 11 to 19 s each on one H200.", "ωB97M-V single point of a molecule in our DFT code, with a search for lower electronic states, 2 runs (15 to 44 atoms): 22 to 44 s each on one H200.", "r²SCAN+rVV10 single point of a molecule in our DFT code, with a search for lower electronic states, 2 runs (2 to 5 atoms): 32 to 57 s each on 8 vCPUs (AMD EPYC).", "rev-vdW-DF2 single point of a molecule in our DFT code, with a search for lower electronic states, 2 runs (2 to 5 atoms): 18 to 22 s each on 8 vCPUs (AMD EPYC).", "RPBE single point of a molecule in our DFT code, with a search for lower electronic states, 2 runs (2 to 5 atoms): 9 to 11 s each on 8 vCPUs (AMD EPYC).", "HSE06-D3(BJ) single point of a molecule in our DFT code, with a search for lower electronic states (2 atoms): 19 s on 8 vCPUs (AMD EPYC).", "ωB97M-V single point of a molecule in our DFT code, with a search for lower electronic states (2 atoms): 66 s on 8 vCPUs (AMD EPYC).", "HSE06-D3(BJ) single point in our DFT code, with a search for lower electronic states, 2 runs (99 atoms): 599 to 848 s each on 16 vCPUs (AMD EPYC, Intel Xeon).", "ωB97M-V single point in our DFT code, with a search for lower electronic states, 2 runs (99 atoms): 1,665 to 1,842 s each on 16 vCPUs (AMD EPYC).", "ωB97M-V single point of a molecule in our DFT code, with a search for lower electronic states (5 atoms): 17 s on one H100."]}